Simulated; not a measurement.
{"formula": "RhPd14Sb", "space_group": "Amm2", "property": "magnetic ground state among collinear orders", "method": {"name": "r²SCAN", "program": "dft", "known_error": "On metals with no moment on V to Ni or in an f shell in our tests, it told rightly whether a magnet has a net moment or is an antiferromagnet in 4 of 7, gave moments to 7 of 18 that have no magnetic order, and made weak magnets' moments several times too large. Its competing phases and elements may have used any of our builds. Put on one zero, their energies agreed within 0.13 meV per atom in nine of ten, but about one magnetic run in fifty ended in another state."}, "notes": ["The moments are spins alone, and a site's is that within a sphere whose radius is about 0.4 of its atom's shortest bond.", "A label such as Pd1 counts that element's sites, in the structure's order.", "The values with spin–orbit coupling rest on a further run, with no atom moved and the spins started along c. All the others leave it out.", "The magnetic orders were compared without spin–orbit coupling, which is strong on Rh, and can change which is lowest.", "r²SCAN can give a metal moments that are too large, or that the real one lacks, and can choose the wrong order."], "caution": "Some of these results are doubtful; see the notes after them.", "structure": {"cell": {"a": 9.102, "b": 5.543, "c": 9.629}, "sites": [["Rh", "2a", 0, 0, 0], ["Pd", "2b", 0.5, 0, 0.1674], ["Pd", "2b", 0.5, 0, 0.6676], ["Pd", "4c", 0.2503, 0, 0.8356], ["Pd", "4c", 0.2512, 0, 0.3346], ["Pd", "4d", 0, 0.249, 0.752], ["Pd", "4e", 0.5, 0.2498, 0.9176], ["Pd", "8f", 0.2487, 0.2489, 0.0841], ["Sb", "2a", 0, 0, 0.5001]], "relaxed_in": "r²SCAN", "starting_structure": "a calculated one from the Alexandria database"}, "values": {"magnetic_order": "ferromagnetic", "kind_of_order_is_decided_in_this_method": true, "net_moment_μB_per_formula_unit": 4.3, "magnetisation_T": 0.21, "site_moments_μB": {"Rh": 0.86, "Pd1": 0.25, "Pd2": 0.33, "Pd3": 0.3, "Pd4": 0.21, "Pd5": 0.18, "Pd6": 0.35, "Pd7": 0.26}, "spin_polarisation_at_fermi_level_percent": -52, "with_spin_orbit": {"sizes_of_spin_moments_μB": {"Rh": 0.8, "Pd": {"from": 0.16, "to": 0.3}}, "net_spin_moment_μB_per_formula_unit": 3.8}, "without_it_on_the_same_k_points": {"sizes_of_spin_moments_μB": {"Rh": 0.85, "Pd": {"from": 0.17, "to": 0.33}}, "net_spin_moment_μB_per_formula_unit": 4.13}, "list_of_orders": [{"order": "parallel spins", "energy_meV_per_magnetic_atom": 0}, {"order": "spins opposed in all of the bridged Rh–Rh pairs at 5.54 Å and half of the other Rh–Rh pairs at 5.56 Å (0.4 μB on Rh and no moment on Pd)", "energy_meV_per_magnetic_atom": 81}, {"order": "spins opposed in none of the bridged Rh–Rh pairs at 5.54 Å and all of the other Rh–Rh pairs at 5.56 Å (0.3 μB on Rh and no moment on Pd)", "energy_meV_per_magnetic_atom": 82}]}, "ground_state": {"method": "r²SCAN", "program": "dft", "energy_above_hull_meV_per_atom": 40}, "notes_on_the_results": {"notes": ["By their coarse meshes of k-points, the list's energies can be several meV off.", "The polarisation is averaged over about 0.1 eV, and is negative since it favours the minority spin.", "This is the lowest state found from 19 collinear starts. The list's distances and energies, per Rh, are from rougher runs with fewer k-points, on the structure relaxed from parallel spins. With the two compared states relaxed and with the full k-points, the best other state lies 80 meV per Rh higher. Most of the moment lies outside the spheres of the atoms that count as magnetic, so these energies aren't couplings between those atoms' spins. The list leaves out the state without moments, which lies at +83."]}}